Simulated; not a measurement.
{"material": "Al(111) on MgB-ended MgB₂(10−14) (aluminium diboride structure)", "family": "metal films on borides", "design": {"metal": "Al(111)", "substrate": "MgB2(10-14):MgB"}, "interface": "Al(111) on MgB-ended MgB₂(10−14) (aluminium diboride structure)", "metal_structure": "fcc", "model": "A clean film on a clean face, at 0 K. It is strained to a common cell with at least six of its atoms to a layer, and never to a smaller one or a multiple of that, even where the two lattices match, so it usually meets the face at many different sites. The work of adhesion is the work to part them, or twice the metal's surface energy if that is less. The contact angle follows from it by the Young–Dupré equation.", "method": "r²SCAN+rVV10 with PAW at 450 eV, in the DFT code. The learned potential PET-MAD searched for the face's reconstruction and the film's placing, and DFT relaxed the lowest that it found, with the ceramic's lower half held and the film's outer layers rigid. There is no dipole correction. The metal's surface energy is for the film's own strain, by r²SCAN+rVV10, with its own PAW datasets and a smooth cutoff centred on 300 eV. The crystal was strained in the plane as the film is, and its planes' spacing was relaxed. A slab of eight such planes, with one cell in the plane and so no room to reconstruct, was relaxed along its normal, and counted from that crystal. Left free, its planes had moved sideways by under 0.5 Å. With no strain that method gives 1.06 J/m², against 1.03 at 450 eV in the DFT code. Each material's crystal, the ceramic's surface energy and an insulator's band edges were calculated once beforehand, and aren't among this design's timed runs. The crystals and edges are from the DFT code, and a surface energy whose method isn't given above is from the DFT code.", "check_against_measurements": {"summary": "The work of adhesion was compared with published wetting, mostly read at second hand (Samsonov 1973, Passerone 2006 and 2007, and others). Nearly all is of liquid drops, whose works were divided by 0.78, the median ratio of the liquids' measured tensions to the calculated surface energies. On 18 pairs, changes were 1.21 J/m² off, against 1.36 for predicting none. All 18 were calculated to wet fully, though 13 were measured at over 90°, perhaps on oxidised faces. Each value is then twice the metal's surface energy, whatever the substrate. With one disputed pair, Cu on TiB₂, the method is no better than predicting no change. The height is unchecked. Those pairs are all on TiB₂, ZrB₂ and HfB₂, so the other borides are unchecked, as are films of Sb, Bi and compounds.", "properties": {"work of adhesion": {"bar": "missed, with an error in a change of 1.21 J/m² where at most 0.45 was allowed, and 55% of signs right where 80% were needed", "least_change_taken_as_resolved": "1.3 J/m²"}}}, "warnings": ["This face's ending names its highest atoms, or an ionic crystal's highest cation, which needn't make up its whole outer plane."], "caution": "Some of these results are doubtful; see the notes after them.", "work_of_adhesion_J_per_m2": 1.93, "work_to_part_J_per_m2": 1.93, "work_to_part_before_sides_relax_J_per_m2": 2.86, "work_to_part_by_PET_MAD_J_per_m2": 1.71, "given_back_as_sides_relax_J_per_m2": {"film": 0.54, "ceramic": 0.39}, "contact_angle_degrees": 25, "metal_surface_energy_J_per_m2": 1.01, "ceramic_surface_energy_mean_of_both_faces_J_per_m2": 2.19, "first_layer_above_highest_ceramic_atom_angstrom": 1.8, "first_layer_to_nearest_ceramic_atom": {"Al–B": {"least_angstrom": 2.13, "mean_angstrom": 3.23, "film_atoms": 16, "film_atoms_near_the_least": 7, "near_means_within_angstrom": 0.35}, "Al–Mg": {"least_angstrom": 2.66, "mean_angstrom": 3.07, "film_atoms": 16, "film_atoms_near_the_least": 9, "near_means_within_angstrom": 0.35}}, "in_the_top_angstrom_of_a_cell_of_the_bare_face": "2 Mg and 2 B", "area_angstrom2": 103.0, "film_principal_strains": [-0.0084, -0.0583], "angle_as_laid_between_film_shortest_in_plane_bond_and_face_shortest_repeat_degrees": 31.3, "k_mesh": [3, 2, 1], "crystals": ["MgB₂ is indexed in P6/mmm, with a = 3.067 Å, c = 3.504 Å, as DFT relaxed it. It started from the Crystallography Open Database's entry 1000026, which PET-MAD relaxed first."], "structure_relaxed_by_PET_MAD": {"cell_angstrom": [[4.424, 8.069, 0.0], [-9.811, 5.379, 0.0], [0.0, 0.0, 28.648]], "elements": ["B", "B", "B", "B", "B", "B", "Mg", "Mg", "Mg", "B", "B", "B", "B", "B", "B", "Mg", "Mg", "Mg", "B", "B", "B", "B", "B", "B", "Mg", "Mg", "Mg", "B", "B", "B", "B", "B", "B", "Mg", "Mg", "Mg", "B", "B", "B", "B", "B", "B", "Mg", "Mg", "Mg", "B", "B", "B", "B", "B", "B", "Mg", "Mg", "Mg", "B", "B", "B", "B", "B", "B", "Mg", "Mg", "Mg", "B", "B", "B", "B", "B", "B", "Mg", "Mg", "Mg", "B", "B", "B", "B", "B", "B", "Mg", "Mg", "Mg", "B", "B", "B", "B", "B", "B", "Mg", "Mg", "Mg", "Al", "Al", "Al", "Al", "Al", "Al", "Al", "Al", "Al", "Al", "Al", "Al", "Al", "Al", "Al", "Al", "Al", "Al", "Al", "Al", "Al", "Al", "Al", "Al", "Al", "Al", "Al", "Al", "Al", "Al", "Al", "Al", "Al", "Al", "Al", "Al", "Al", "Al", "Al", "Al", "Al", "Al", "Al", "Al", "Al", "Al", "Al", "Al", "Al", "Al", "Al", "Al", "Al", "Al", "Al", "Al", "Al", "Al", "Al", "Al", "Al", "Al", "Al", "Al"], "positions_angstrom": [[-8.694, 5.648, 5.5], [-7.219, 8.338, 5.5], [-5.744, 11.028, 5.5], [-7.962, 6.982, 5.5], [-6.487, 9.672, 5.5], [-5.013, 12.361, 5.5], [-1.153, 11.126, 6.702], [-4.102, 5.747, 6.702], [-2.628, 8.437, 6.702], [-8.746, 6.545, 6.947], [-7.271, 9.234, 6.947], [-5.796, 11.924, 6.947], [-4.446, 12.932, 7.169], [-7.396, 7.553, 7.169], [-5.921, 10.243, 7.169], [-2.53, 3.136, 7.467], [-1.055, 5.825, 7.467], [0.42, 8.515, 7.467], [-7.4, 4.058, 7.817], [-5.925, 6.747, 7.817], [-4.45, 9.437, 7.817], [-5.966, 5.02, 8.002], [-4.492, 7.71, 8.002], [-3.017, 10.399, 8.002], [-0.973, 0.534, 8.265], [0.501, 3.223, 8.265], [1.976, 5.913, 8.265], [-4.415, 4.169, 8.505], [-2.94, 6.859, 8.505], [-1.465, 9.549, 8.505], [-0.002, 10.496, 8.795], [-2.952, 5.116, 8.795], [-1.477, 7.806, 8.795], [-7.831, 6.042, 9.152], [-6.356, 8.731, 9.152], [-4.881, 11.421, 9.152], [-2.918, 1.6, 9.34], [-1.443, 4.29, 9.34], [0.032, 6.979, 9.34], [-1.443, 2.54, 9.618], [0.032, 5.23, 9.618], [1.507, 7.92, 9.618], [-6.374, 3.496, 9.925], [-4.896, 6.188, 9.939], [-3.427, 8.87, 9.936], [0.024, 1.734, 10.208], [1.5, 4.422, 10.207], [2.975, 7.112, 10.201], [-9.792, 5.368, 10.492], [-8.323, 8.061, 10.503], [-6.847, 10.744, 10.493], [-3.404, 3.618, 10.684], [-1.94, 6.307, 10.686], [-0.46, 9.001, 10.674], [-3.904, 12.633, 11.083], [-6.863, 7.258, 11.112], [-5.385, 9.944, 11.109], [-6.861, 5.511, 11.382], [-5.387, 8.201, 11.407], [-3.915, 10.884, 11.387], [2.517, 9.118, 11.551], [-0.446, 3.727, 11.524], [1.029, 6.436, 11.498], [-5.359, 4.693, 11.829], [-3.89, 7.376, 11.874], [-2.415, 10.058, 11.831], [-5.327, 2.924, 12.037], [-3.881, 5.62, 12.103], [-2.409, 8.314, 12.102], [-8.834, 6.593, 12.431], [-7.342, 9.271, 12.444], [-5.868, 11.966, 12.404], [0.589, 10.179, 12.561], [-2.372, 4.779, 12.6], [-0.904, 7.494, 12.559], [-2.382, 3.022, 12.858], [-0.911, 5.734, 12.86], [0.576, 8.465, 12.816], [-2.799, 12.031, 13.188], [-5.805, 6.684, 13.242], [-4.32, 9.346, 13.28], [-0.95, 2.235, 13.593], [0.532, 4.925, 13.476], [1.99, 7.64, 13.471], [3.412, 8.563, 13.883], [0.446, 3.255, 13.956], [1.882, 5.935, 13.785], [-4.3, 4.043, 13.835], [-2.765, 6.746, 13.899], [-1.295, 9.544, 13.842], [0.765, 10.396, 16.238], [0.12, 7.132, 14.488], [-1.672, 11.584, 16.079], [-1.317, 8.691, 16.379], [3.292, 14.092, 16.456], [2.921, 12.193, 14.605], [-4.466, 13.277, 15.047], [-4.203, 10.787, 15.923], [0.613, 15.875, 16.178], [0.807, 13.111, 16.295], [-6.652, 14.904, 15.826], [-6.772, 12.143, 15.384], [-1.723, 17.062, 15.846], [-1.769, 14.279, 16.07], [-4.189, 18.275, 15.661], [-4.061, 15.714, 15.834], [1.693, 11.664, 18.5], [1.849, 8.932, 18.441], [-0.834, 13.021, 18.484], [-0.678, 10.314, 18.522], [-0.462, 7.579, 18.604], [4.083, 12.938, 18.622], [-3.288, 14.338, 18.475], [-3.158, 11.666, 18.438], [-3.024, 8.994, 18.514], [1.538, 14.372, 18.559], [-5.659, 15.666, 18.312], [-5.514, 12.979, 17.689], [-5.494, 10.376, 18.431], [-0.953, 15.726, 18.425], [-7.886, 11.686, 17.955], [-3.354, 17.063, 18.291], [2.418, 13.032, 20.845], [2.538, 10.342, 20.845], [-0.035, 14.376, 20.845], [0.086, 11.687, 20.845], [0.206, 8.997, 20.845], [0.326, 6.307, 20.845], [-2.487, 15.721, 20.845], [-2.367, 13.032, 20.845], [-2.247, 10.342, 20.845], [-2.127, 7.652, 20.845], [-4.94, 17.066, 20.845], [-4.82, 14.376, 20.845], [-4.7, 11.687, 20.845], [-4.579, 8.997, 20.845], [-7.152, 13.032, 20.845], [-7.032, 10.342, 20.845], [0.943, 10.342, 23.148], [1.064, 7.652, 23.148], [-1.51, 11.687, 23.148], [-1.389, 8.997, 23.148], [3.155, 14.376, 23.148], [3.276, 11.687, 23.148], [-3.962, 13.032, 23.148], [-3.842, 10.342, 23.148], [0.703, 15.721, 23.148], [0.823, 13.032, 23.148], [-6.415, 14.376, 23.148], [-6.295, 11.687, 23.148], [-1.75, 17.066, 23.148], [-1.63, 14.376, 23.148], [-4.203, 18.411, 23.148], [-4.082, 15.721, 23.148]]}, "structure_relaxed_by_DFT": {"cell_angstrom": [[4.424, 8.069, 0.0], [-9.811, 5.379, 0.0], [0.0, 0.0, 28.648]], "elements": ["B", "B", "B", "B", "B", "B", "Mg", "Mg", "Mg", "B", "B", "B", "B", "B", "B", "Mg", "Mg", "Mg", "B", "B", "B", "B", "B", "B", "Mg", "Mg", "Mg", "B", "B", "B", "B", "B", "B", "Mg", "Mg", "Mg", "B", "B", "B", "B", "B", "B", "Mg", "Mg", "Mg", "B", "B", "B", "B", "B", "B", "Mg", "Mg", "Mg", "B", "B", "B", "B", "B", "B", "Mg", "Mg", "Mg", "B", "B", "B", "B", "B", "B", "Mg", "Mg", "Mg", "B", "B", "B", "B", "B", "B", "Mg", "Mg", "Mg", "B", "B", "B", "B", "B", "B", "Mg", "Mg", "Mg", "Al", "Al", "Al", "Al", "Al", "Al", "Al", "Al", "Al", "Al", "Al", "Al", "Al", "Al", "Al", "Al", "Al", "Al", "Al", "Al", "Al", "Al", "Al", "Al", "Al", "Al", "Al", "Al", "Al", "Al", "Al", "Al", "Al", "Al", "Al", "Al", "Al", "Al", "Al", "Al", "Al", "Al", "Al", "Al", "Al", "Al", "Al", "Al", "Al", "Al", "Al", "Al", "Al", "Al", "Al", "Al", "Al", "Al", "Al", "Al", "Al", "Al", "Al", "Al"], "positions_angstrom": [[-8.694, 5.648, 5.5], [-7.219, 8.338, 5.5], [-5.744, 11.028, 5.5], [-7.962, 6.982, 5.5], [-6.487, 9.672, 5.5], [-5.013, 12.361, 5.5], [-1.153, 11.126, 6.702], [-4.102, 5.747, 6.702], [-2.628, 8.437, 6.702], [-8.746, 6.545, 6.947], [-7.271, 9.234, 6.947], [-5.796, 11.924, 6.947], [-4.446, 12.932, 7.169], [-7.396, 7.553, 7.169], [-5.921, 10.243, 7.169], [-2.53, 3.136, 7.467], [-1.055, 5.825, 7.467], [0.42, 8.515, 7.467], [-7.4, 4.058, 7.817], [-5.925, 6.747, 7.817], [-4.45, 9.437, 7.817], [-5.966, 5.02, 8.002], [-4.492, 7.71, 8.002], [-3.017, 10.399, 8.002], [-0.973, 0.534, 8.265], [0.501, 3.223, 8.265], [1.976, 5.913, 8.265], [-4.415, 4.169, 8.505], [-2.94, 6.859, 8.505], [-1.465, 9.549, 8.505], [-0.002, 10.496, 8.795], [-2.952, 5.116, 8.795], [-1.477, 7.806, 8.795], [-7.831, 6.042, 9.152], [-6.356, 8.731, 9.152], [-4.881, 11.421, 9.152], [-2.918, 1.6, 9.34], [-1.443, 4.29, 9.34], [0.032, 6.979, 9.34], [-1.443, 2.54, 9.618], [0.032, 5.23, 9.618], [1.507, 7.92, 9.618], [-6.374, 3.488, 9.94], [-4.896, 6.182, 9.951], [-3.425, 8.868, 9.953], [0.023, 1.732, 10.205], [1.499, 4.42, 10.199], [2.973, 7.111, 10.2], [-9.786, 5.363, 10.515], [-8.318, 8.052, 10.527], [-6.838, 10.741, 10.519], [-3.4, 3.606, 10.695], [-1.93, 6.299, 10.692], [-0.449, 8.991, 10.688], [-3.909, 12.63, 11.088], [-6.87, 7.255, 11.127], [-5.392, 9.946, 11.128], [-6.846, 5.497, 11.376], [-5.377, 8.189, 11.414], [-3.898, 10.872, 11.379], [2.523, 9.106, 11.561], [-0.434, 3.721, 11.526], [1.043, 6.418, 11.505], [-5.351, 4.676, 11.845], [-3.875, 7.362, 11.879], [-2.402, 10.047, 11.849], [-5.326, 2.909, 12.059], [-3.862, 5.607, 12.095], [-2.386, 8.298, 12.099], [-8.821, 6.57, 12.449], [-7.343, 9.258, 12.462], [-5.844, 11.951, 12.421], [0.606, 10.155, 12.589], [-2.365, 4.77, 12.602], [-0.89, 7.481, 12.579], [-2.374, 3.01, 12.88], [-0.902, 5.722, 12.878], [0.596, 8.441, 12.852], [-2.786, 12.01, 13.187], [-5.769, 6.651, 13.218], [-4.286, 9.328, 13.263], [-0.945, 2.214, 13.609], [0.536, 4.908, 13.515], [2.027, 7.612, 13.517], [3.435, 8.544, 13.882], [0.458, 3.23, 13.974], [1.9, 5.9, 13.842], [-4.286, 4.036, 13.837], [-2.762, 6.738, 13.903], [-1.279, 9.522, 13.851], [0.818, 10.385, 16.183], [0.119, 7.093, 14.485], [-1.62, 11.597, 16.071], [-1.313, 8.734, 16.391], [3.231, 14.15, 16.459], [2.945, 12.226, 14.577], [-4.44, 13.254, 15.076], [-4.128, 10.76, 15.917], [0.618, 15.883, 16.171], [0.816, 13.095, 16.29], [-6.57, 14.852, 15.829], [-6.72, 12.044, 15.441], [-1.721, 17.149, 15.968], [-1.688, 14.292, 16.043], [-4.277, 18.289, 15.746], [-3.945, 15.711, 15.75], [1.722, 11.681, 18.494], [1.853, 8.964, 18.424], [-0.82, 13.031, 18.487], [-0.65, 10.346, 18.514], [-0.453, 7.599, 18.607], [4.112, 12.956, 18.599], [-3.274, 14.371, 18.476], [-3.144, 11.695, 18.41], [-3.002, 9.014, 18.524], [1.531, 14.393, 18.554], [-5.637, 15.696, 18.293], [-5.508, 13.016, 17.761], [-5.474, 10.387, 18.439], [-0.934, 15.746, 18.438], [-7.853, 11.705, 18.063], [-3.338, 17.077, 18.309], [2.421, 13.027, 20.854], [2.541, 10.338, 20.854], [-0.032, 14.372, 20.854], [0.088, 11.682, 20.854], [0.209, 8.993, 20.854], [0.329, 6.303, 20.854], [-2.484, 15.717, 20.854], [-2.364, 13.027, 20.854], [-2.244, 10.338, 20.854], [-2.124, 7.648, 20.854], [-4.937, 17.062, 20.854], [-4.817, 14.372, 20.854], [-4.697, 11.682, 20.854], [-4.576, 8.993, 20.854], [-7.149, 13.027, 20.854], [-7.029, 10.338, 20.854], [0.946, 10.338, 23.157], [1.066, 7.648, 23.157], [-1.506, 11.682, 23.157], [-1.386, 8.993, 23.157], [3.158, 14.372, 23.157], [3.279, 11.682, 23.157], [-3.959, 13.027, 23.157], [-3.839, 10.338, 23.157], [0.706, 15.717, 23.157], [0.826, 13.027, 23.157], [-6.412, 14.372, 23.157], [-6.292, 11.682, 23.157], [-1.747, 17.062, 23.157], [-1.627, 14.372, 23.157], [-4.2, 18.407, 23.157], [-4.079, 15.717, 23.157]]}, "notes_on_the_results": {"warnings": ["The first layer has been pulled out of shape. For 2 of its 16 Al, the nearest atom of the film's other layers is 4.10 to 4.14 Å away, against 2.77 Å as it was laid. Parting the film just behind that layer wasn't calculated.", "To fit the cell, the film's area is reduced by over 5%. The metal's surface energy is that strained film's. The comparison with measurements used unstrained ones, so it doesn't test this one.", "The work to part, the contact angle and any cap on the work of adhesion are the strained film's too. A thick film or a drop would shed the strain, and its values would need a less strained cell.", "In every placing that PET-MAD tried, some atom left its layer, so this interface is not abrupt."]}, "run_times": ["search of a film's placings with PET-MAD (154 atoms): 127 s on 16 vCPUs (Intel Xeon).", "r²SCAN+rVV10 relaxation of a slab, 6 runs (64 to 154 atoms): 25 to 382 s each on 16 vCPUs (AMD EPYC, Intel Xeon).", "r²SCAN+rVV10 relaxation of a metal's crystal and slab, 4 runs (8 atoms): 9 to 27 s each on 16 vCPUs (AMD EPYC, Intel Xeon)."]}